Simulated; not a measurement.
{"material": "amorphous SiO₂/largely crystalline HfO₂ with an oxide layer of 50% Tc and 50% Y, at 3.6×10¹⁴ cations/cm²", "family": "thinner and thicker dipole layers between amorphous silica and largely crystalline hafnia", "design": {"dopant": "Tc", "codopant": "Y", "share": 50, "cations": 4}, "added_cations_1e14_per_cm2": {"Tc": 1.81, "Y": 1.81}, "method": "Learned potentials made this structure. NEP89 quenched the two films, and PET-MAD relaxed them, and then, with every mass set to 25 u, melted the middle of the stack at 5000 K, held it at 3200 K for 4.5 ps, cooled it to 1400 K in 9 ps and then to 100 K, and relaxed it. r²SCAN at 500 eV (PAW, Γ point, dipole correction) then relaxed it for up to 12 steps, towards 0.12 eV/Å. Atoms tagged 0 stayed where the potentials put them, and those tagged 2 moved as one body. The undoped stacks' and crystalline oxides' values were calculated beforehand in the DFT code, with the same PAW files. A threshold shift is the vacuum step of a blank, which is the same stack with a layer of HfO₂, less this stack's. In trials with Tc alone, at eight cations a cell, no chain of bonds joined the silica to the hafnia in 8 of 11 cells. The shift of such a cell is that of two separate faces with the oxide between them, and not of a bonded gate stack. The blank's layer has as many cations as this one. What HSE06 adds to the blank is taken from a blank with eight. No cell was tested for whether bonds still join the silica to the hafnia.", "check_against_measurements": "At this dose the method failed its check. With La, Al and Y, mean shifts from the blank were 0.165 V off, where predicting no shift gives 0.166, though the three came out in the measured order. From the stack with no layer, which wasn't the check's zero, they were 0.05 V off. The measured values were interpolated or scaled from other doses, and the other elements and quantities are unchecked at this one. No measured shift was compared for Tc. Measured with Y alone, in other stacks: −0.14 V for 0.1 nm of its oxide, and −0.22 V for 0.7 nm (Zheng et al., IEEE Transactions on Electron Devices, 2022).", "limits": "There is no silicon channel, gate metal or fixed charge, and the layer was put at the interface by hand. The potentials have no explicit long-range electrostatics. PET-MAD's energies favour large dipoles more than r²SCAN's do, so it probably exaggerates differences between layers. The slab's free faces can set its gap. The melt's height is fixed by an assumed volume for each oxide, which the added thickness mostly repeats.", "note": "This is one small glass. Its step scatters from glass to glass by 0.6 to 1.2 V, depending on the layer, so only the mean of many is a prediction. A state's shares are as the DFT code divides it among the atoms, and another division would give other shares.", "zero_of_the_shifts": "The blank only adds HfO₂ to HfO₂, which should shift nothing, yet its vacuum step lies 0.21 ± 0.05 V from that of the stack with no layer, for an unknown cause. So the zero of these shifts is unsure by about that much, and those from the blank were mostly more negative than the measured ones.", "threshold_shift_of_all_cells_V": {"mean": -0.266, "standard_error": 0.083, "cells": 114, "mean_from_the_stack_with_no_layer": -0.044}, "r2SCAN": {"vacuum_step_hafnia_less_silica_eV": -1.995, "slab_gap_eV": 0.379, "highest_filled_state_shares": {"O": 0.91, "Si": 0.06, "Hf": 0.0, "Y": 0.0, "Tc": 0.03}, "lowest_empty_state_shares": {"O": 0.51, "Si": 0.02, "Hf": 0.01, "Y": 0.0, "Tc": 0.47}, "threshold_shift_V": 1.67, "largest_force_left_eV_per_angstrom": 0.571, "dopants": {"Tc": {"effective_coordination_number": 3.75, "oxygen_bond_angstrom": 1.72, "share_of_its_oxygens_on_Si": 0.38, "share_of_its_oxygens_on_Hf": 0.25}, "Y": {"effective_coordination_number": 5.42, "oxygen_bond_angstrom": 2.248, "share_of_its_oxygens_on_Si": 0.46, "share_of_its_oxygens_on_Hf": 0.69}}, "Si_O_Si_bridges": 41, "oxygens_on_one_Si": 14, "O_O_bonds": 0}, "structure_from_the_learned_potentials": {"cell_angstrom": [10.5, 10.5, 29.0], "elements": "O Si O O O O Si O O O Si O O O Si O O Si O Si O Si O O O Si O Si Si O Si Si O O O O Si O O O O O Si O O O O O Si Si Si Si O O O O O O O O Si O O Si Si Si O O Si O Si O Hf O O O Hf Hf Hf O O O Hf Hf O O O Hf Hf O O Hf O O O O Hf O O Hf Hf Hf O O O O O O Hf O Hf O O O O O Hf O Hf Hf O Hf O Hf O O O O O O Hf O Hf O O O O O Hf Hf O O O O O O O O O O Y Tc O O O Y O Tc", "tags": "10101111011001011011101010001011110111000010000100101010010000010110110022222221112212211212111112211222112221112121212121212121221122121211121111111111111111", "positions_angstrom": [[7.438, 3.086, 13.839], [9.276, 6.598, 8.932], [0.21, 9.894, 12.265], [2.996, 5.014, 5.215], [6.842, 1.838, 11.421], [10.437, 6.999, 13.197], [2.745, 8.796, 11.978], [9.308, 1.384, 12.647], [1.563, 6.036, 6.946], [9.93, 6.225, 10.752], [9.805, 0.492, 11.417], [9.256, 2.443, 7.499], [2.486, 1.594, 8.939], [5.103, 3.276, 12.852], [8.118, 1.306, 7.388], [8.469, 10.379, 10.725], [1.609, 5.366, 12.131], [5.619, 5.34, 8.486], [3.034, 10.343, 11.425], [4.301, 9.77, 10.504], [1.51, 4.369, 17.981], [3.418, 9.474, 7.469], [2.255, 3.356, 13.837], [8.483, 7.932, 8.413], [8.338, 1.228, 15.603], [4.455, 5.193, 5.918], [5.246, 6.572, 5.555], [1.819, 4.564, 6.282], [6.929, 1.006, 16.321], [4.248, 5.209, 7.575], [1.767, 2.27, 15.033], [1.242, 2.349, 9.76], [3.108, 2.161, 15.846], [0.134, 1.21, 10.207], [0.328, 7.123, 8.878], [7.813, 6.217, 9.844], [0.967, 9.945, 13.705], [10.35, 3.762, 13.234], [0.644, 3.569, 8.786], [4.739, 2.2, 7.632], [10.146, 8.079, 6.504], [4.772, 8.794, 6.893], [0.658, 6.573, 11.643], [6.522, 4.073, 7.966], [7.016, 1.912, 6.354], [3.622, 9.763, 9.071], [6.17, 6.789, 8.013], [5.81, 10.266, 10.401], [5.922, 2.996, 6.875], [5.887, 7.631, 6.64], [7.123, 0.715, 10.312], [8.675, 8.676, 6.988], [4.23, 8.341, 11.387], [8.685, 10.321, 7.036], [1.644, 2.972, 11.216], [0.257, 4.085, 6.179], [2.465, 3.141, 6.803], [1.648, 7.813, 11.32], [2.119, 8.528, 7.322], [7.323, 1.287, 8.803], [10.026, 3.853, 7.632], [3.101, 0.407, 6.736], [5.366, 3.873, 5.616], [6.826, 5.637, 10.896], [0.922, 7.451, 7.385], [6.632, 3.096, 12.417], [7.33, 4.308, 11.605], [9.201, 5.213, 8.033], [1.297, 3.838, 12.555], [5.422, 5.34, 10.088], [3.167, 1.871, 7.484], [7.318, 8.254, 6.15], [9.766, 2.484, 22.256], [8.411, 9.488, 23.716], [3.16, 5.984, 23.726], [8.411, 5.983, 23.718], [9.779, 5.983, 22.249], [7.11, 4.231, 23.355], [9.779, 9.485, 22.247], [9.333, 5.984, 20.006], [4.242, 2.592, 20.12], [7.124, 9.585, 19.655], [1.864, 7.734, 23.356], [7.116, 7.734, 23.347], [4.148, 7.585, 17.984], [8.352, 0.748, 21.766], [5.961, 2.486, 23.784], [0.396, 2.473, 18.086], [8.264, 7.909, 19.626], [3.103, 4.226, 21.775], [4.218, 4.187, 17.999], [1.856, 0.736, 23.363], [8.299, 7.423, 14.954], [4.225, 9.407, 20.078], [6.712, 4.478, 18.501], [4.326, 5.951, 20.086], [9.226, 2.42, 14.255], [0.709, 2.484, 23.785], [5.632, 4.232, 21.971], [5.575, 2.557, 18.483], [2.818, 4.199, 19.575], [4.527, 5.984, 22.253], [0.383, 4.232, 21.973], [5.971, 5.989, 23.776], [1.63, 0.614, 17.972], [9.595, 2.482, 20.066], [3.115, 7.736, 21.772], [5.63, 0.738, 21.971], [4.514, 2.485, 22.263], [1.744, 2.477, 19.661], [2.959, 0.729, 19.586], [1.746, 9.507, 19.958], [5.972, 9.483, 23.777], [9.519, 7.89, 18.092], [5.642, 7.736, 21.959], [7.083, 1.109, 17.976], [7.109, 0.737, 23.355], [4.451, 0.844, 18.283], [4.526, 9.486, 22.255], [0.389, 9.543, 18.49], [3.152, 2.487, 23.744], [2.88, 7.788, 19.622], [8.353, 4.225, 21.767], [8.313, 4.076, 19.645], [0.719, 5.988, 23.78], [1.466, 7.77, 18.105], [3.16, 9.487, 23.727], [1.705, 5.988, 19.897], [0.383, 0.738, 21.972], [3.102, 0.748, 21.777], [5.277, 5.944, 18.358], [6.224, 10.088, 16.15], [1.858, 4.231, 23.362], [8.403, 2.486, 23.735], [1.212, 0.94, 14.21], [0.393, 7.735, 21.963], [7.018, 2.454, 19.977], [8.366, 7.736, 21.762], [8.25, 0.791, 19.631], [0.319, 6.006, 18.38], [9.602, 9.535, 20.134], [0.719, 9.481, 23.779], [6.419, 6.595, 12.236], [6.755, 7.253, 18.531], [0.186, 6.394, 16.002], [9.556, 4.171, 18.085], [3.698, 6.442, 13.225], [5.943, 2.357, 16.284], [9.666, 0.74, 18.165], [2.301, 9.025, 13.541], [4.619, 3.381, 14.899], [5.292, 6.734, 13.643], [5.576, 5.604, 14.953], [0.406, 2.628, 15.887], [0.077, 9.167, 14.913], [5.557, 9.401, 18.107], [5.388, 8.274, 14.256], [9.963, 7.426, 14.836]]}, "structure_after_r2SCAN": {"cell_angstrom": [10.5, 10.5, 29.0], "elements": "O Si O O O O Si O O O Si O O O Si O O Si O Si O Si O O O Si O Si Si O Si Si O O O O Si O O O O O Si O O O O O Si Si Si Si O O O O O O O O Si O O Si Si Si O O Si O Si O Hf O O O Hf Hf Hf O O O Hf Hf O O O Hf Hf O O Hf O O O O Hf O O Hf Hf Hf O O O O O O Hf O Hf O O O O O Hf O Hf Hf O Hf O Hf O O O O O O Hf O Hf O O O O O Hf Hf O O O O O O O O O O Y Tc O O O Y O Tc", "tags": "10101111011001011011101010001011110111000010000100101010010000010110110022222221112212211212111112211222112221112121212121212121221122121211121111111111111111", "positions_angstrom": [[7.808, 3.22, 13.646], [9.276, 6.598, 8.932], [0.176, 9.733, 12.177], [2.996, 5.014, 5.215], [6.844, 1.744, 11.498], [10.593, 6.945, 13.075], [2.87, 8.596, 11.837], [9.693, 1.588, 12.32], [1.563, 6.036, 6.946], [10.217, 5.822, 10.691], [9.925, 0.413, 11.275], [9.256, 2.443, 7.499], [2.486, 1.594, 8.939], [5.447, 3.63, 12.838], [8.118, 1.306, 7.388], [8.509, 10.361, 10.715], [1.98, 5.339, 12.037], [5.619, 5.34, 8.486], [3.181, 10.18, 11.461], [4.398, 9.656, 10.453], [2.122, 4.004, 17.339], [3.418, 9.474, 7.469], [2.576, 3.138, 13.562], [8.483, 7.932, 8.413], [8.77, 0.889, 14.935], [4.455, 5.193, 5.918], [5.246, 6.572, 5.555], [1.819, 4.564, 6.282], [7.376, 0.62, 15.647], [4.248, 5.209, 7.575], [2.117, 1.952, 14.639], [1.227, 2.308, 9.689], [3.424, 1.789, 15.489], [0.225, 1.047, 10.01], [0.328, 7.123, 8.878], [8.005, 6.438, 10.053], [1.069, 9.674, 13.53], [10.676, 3.934, 13.211], [0.644, 3.569, 8.786], [4.739, 2.2, 7.632], [10.146, 8.079, 6.504], [4.772, 8.794, 6.893], [0.88, 6.411, 11.536], [6.522, 4.073, 7.966], [7.016, 1.912, 6.354], [3.622, 9.763, 9.071], [6.17, 6.789, 8.013], [5.887, 10.187, 10.369], [5.922, 2.996, 6.875], [5.887, 7.631, 6.64], [7.163, 0.689, 10.315], [8.675, 8.676, 6.988], [4.335, 8.151, 11.221], [8.685, 10.321, 7.036], [1.672, 2.911, 11.119], [0.257, 4.085, 6.179], [2.465, 3.141, 6.803], [1.732, 7.714, 11.106], [2.119, 8.528, 7.322], [7.323, 1.287, 8.803], [10.026, 3.853, 7.632], [3.101, 0.407, 6.736], [5.366, 3.873, 5.616], [6.993, 5.579, 10.865], [0.922, 7.451, 7.385], [6.883, 3.148, 12.313], [7.573, 4.148, 11.246], [9.201, 5.213, 8.033], [1.564, 3.823, 12.439], [5.563, 5.377, 10.094], [3.167, 1.871, 7.484], [7.318, 8.254, 6.15], [10.414, 2.151, 21.532], [9.06, 9.155, 22.993], [3.809, 5.651, 23.003], [9.059, 5.65, 22.994], [10.427, 5.65, 21.526], [7.758, 3.898, 22.632], [10.427, 9.152, 21.524], [9.946, 5.689, 19.278], [4.897, 2.296, 19.424], [7.748, 9.212, 18.995], [2.512, 7.401, 22.633], [7.764, 7.402, 22.624], [4.727, 7.285, 17.284], [9.001, 0.415, 21.042], [6.61, 2.153, 23.061], [0.97, 2.116, 17.577], [8.895, 7.565, 18.868], [3.751, 3.893, 21.052], [4.806, 3.805, 17.215], [2.505, 0.403, 22.64], [8.578, 6.935, 14.898], [4.84, 9.06, 19.391], [7.277, 4.134, 17.833], [4.943, 5.585, 19.296], [9.548, 2.464, 14.002], [1.357, 2.151, 23.062], [6.28, 3.899, 21.248], [6.189, 2.199, 17.832], [3.483, 3.88, 18.897], [5.175, 5.651, 21.53], [1.031, 3.899, 21.25], [6.619, 5.656, 23.052], [2.178, 0.311, 17.332], [10.219, 2.154, 19.354], [3.764, 7.403, 21.048], [6.279, 0.405, 21.248], [5.163, 2.152, 21.539], [2.398, 2.148, 19.061], [3.544, 0.372, 18.912], [2.363, 9.144, 19.2], [6.62, 9.15, 23.054], [10.029, 7.61, 17.165], [6.29, 7.403, 21.236], [7.606, 0.692, 17.298], [7.758, 0.404, 22.631], [5.023, 0.499, 17.631], [5.174, 9.153, 21.532], [1.0, 9.202, 17.717], [3.801, 2.154, 23.021], [3.494, 7.42, 18.916], [9.002, 3.892, 21.044], [8.884, 3.757, 18.952], [1.368, 5.655, 23.057], [2.014, 7.374, 17.425], [3.808, 9.154, 23.004], [2.324, 5.631, 19.244], [1.031, 0.406, 21.249], [3.75, 0.415, 21.053], [5.899, 5.627, 17.473], [6.705, 9.699, 15.463], [2.506, 3.898, 22.639], [9.051, 2.153, 23.012], [1.558, 0.644, 13.855], [1.042, 7.402, 21.239], [7.667, 2.1, 19.276], [9.014, 7.403, 21.039], [8.844, 0.42, 18.92], [0.95, 5.595, 17.73], [10.25, 9.136, 19.373], [1.367, 9.148, 23.055], [6.652, 6.326, 12.35], [7.355, 6.906, 17.831], [0.623, 5.891, 15.508], [10.128, 3.852, 17.423], [3.94, 5.971, 13.403], [6.37, 1.951, 15.656], [10.226, 0.392, 17.468], [2.351, 8.669, 13.38], [4.818, 3.232, 14.851], [5.512, 6.388, 13.739], [5.904, 5.469, 15.236], [0.767, 2.357, 15.465], [0.287, 8.947, 14.85], [6.141, 9.058, 17.47], [5.438, 7.976, 14.17], [10.222, 7.159, 14.78]]}, "run_times": ["melt and quench of 2 cells with the learned potential PET-MAD, 64 runs (158 atoms): 2,080 to 5,128 s each on 4 vCPUs (AMD EPYC, Intel Xeon).", "r²SCAN relaxation, 128 runs (158 atoms): 125 to 677 s each on 16 vCPUs (AMD EPYC, Intel Xeon).", "HSE06 single point, 3 runs (158 atoms): 720 to 1,061 s each on 16 vCPUs (AMD EPYC)."]}